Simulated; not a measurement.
{"formula": "CsAgGa2Br8", "space_group": "P-3", "property": "relaxed structure and formation energy", "method": {"name": "r²SCAN+rVV10", "program": "dft"}, "notes": ["A learned potential took the relaxation's first steps, and DFT finished it. No distortion of lower symmetry was looked for, except any that an order of spins or orbitals brings, so the crystal may be unstable against one.", "The hull is built from a list of measured and predicted phases of these elements, in the same method. Most of those were relaxed by a learned potential and then loosely by DFT, which in a few left the potential's cell as it was.", "In our tests the cohesive energies of 22 transition metals missed by 0.4 eV per atom on average, and a compound carries its elements' errors in proportion.", "A label such as Br1 counts that element's sites, in the structure's order.", "The formation energy is relative to bcc Cs, fcc Ag, α-Ga and solid Br₂.", "Our list of phases has no other structure of this formula, so none was compared.", "r²SCAN+rVV10 puts Cu's and Ag's filled d levels too high, so such a compound's gap is typically 1 to 2 eV too narrow, and can close."], "structure": {"cell": {"a": 6.722, "c": 9.651}, "sites": [["Cs", "1a", 0, 0, 0], ["Ag", "1b", 0, 0, 0.5], ["Ga", "2d", "1/3", "2/3", 0.2506], ["Br", "2d", "1/3", "2/3", 0.0085], ["Br", "6g", -0.0035, 0.3395, 0.3251]], "relaxed_in": "r²SCAN+rVV10", "before_relaxation": {"source": "a calculated one from the Alexandria database", "space_group": "P-3", "cell": {"a": 6.958, "c": 10.247}, "sites": [["Cs", "1a", 0, 0, 0], ["Ag", "1b", 0, 0, 0.5], ["Ga", "2d", "1/3", "2/3", 0.2579], ["Br", "2d", "1/3", "2/3", 0.0268], ["Br", "6g", 0.0103, 0.3382, 0.3271]]}}, "values": {"formation_energy_eV_per_atom": -1.104, "energy_above_hull_meV_per_atom": 0, "cohesive_energy_eV_per_atom": 2.93, "band_gap_eV": 2.92, "gap_is_direct": false, "least_direct_gap_eV": 2.98, "density_g_per_cm3": 4.48, "volume_Å3_per_atom": 31.47, "magnetic_order": "none", "dimensions_of_bonding": 3, "is_polar": false, "nearest_neighbours_Å": {"Ga–Br": 2.34, "Ag–Br": 2.85, "Cs–Br": 3.88}, "neighbours": {"Cs": "12 Br (6 at 3.88 and 6 at 3.89 Å) [CsBr₁₂ cuboctahedron]", "Ag": "6 Br at 2.85 Å [AgBr₆ octahedron]", "Ga": "4 Br (1 at 2.34 and 3 at 2.35 Å) [GaBr₄ tetrahedron]", "Br1": "1 Ga at 2.34 Å and 3 Cs at 3.88 Å", "Br2": "1 Ga at 2.35 Å, 1 Ag at 2.85 Å (Ga–Br–Ag 123°) and 1 Cs at 3.89 Å"}, "lowest_mixture_of_other_formulas": [{"formula": "AgGaBr4", "space_group": "P-42c", "share_of_atoms": 0.5, "formation_energy_eV_per_atom": -0.764, "structure_is_by_analogy": true}, {"formula": "CsGaBr4", "space_group": "P2_1/c", "share_of_atoms": 0.5, "formation_energy_eV_per_atom": -1.416, "structure_is_by_analogy": true}], "energy_above_that_mixture_meV_per_atom": -14}, "notes_on_the_results": {"notes": ["Through its 6 Br, Ag shares corners with 6 Ga. Through its 4 Br, Ga shares corners with 3 Ag. That count leaves out Cs.", "No moments survive from a start with parallel spins.", "The band gap is indirect, from M to Γ. The least direct gap lies at Γ."], "on_the_method": {"known_error": "On compounds with a large volume per atom in our tests, it missed measured formation enthalpies by 0.06 eV per atom and volumes by 1.7% on average. Its competing phases and elements may have used any of our builds. Put on one zero, their energies agreed within 0.13 meV per atom in nine of ten, but about one magnetic run in fifty ended in another state."}}, "run_times": {"relaxation_and_ground_state": ["The learned potential PET-MAD, first guess at the structure, which DFT may not use (12 atoms): 11 s on 4 vCPUs (Intel Xeon).", "r²SCAN+rVV10 single point (12 atoms, 24 k-points, spin-polarised): 23 s on 4 vCPUs (Intel Xeon).", "r²SCAN+rVV10 single point (12 atoms, 150 k-points): 17 s on 16 vCPUs (Intel Xeon).", "r²SCAN+rVV10 relaxation (12 atoms, 24 k-points, 6 steps): 8 s on 16 vCPUs (Intel Xeon).", "r²SCAN+rVV10 single point with band energies (12 atoms, 24 k-points, bands at 31 k-points): 4 s on 16 vCPUs (AMD EPYC).", "r²SCAN+rVV10 single point with band energies (12 atoms, 24 k-points, bands at 10 k-points): 19 s on 4 vCPUs (Intel Xeon).", "Together these used 11 vCPU-minutes."]}}